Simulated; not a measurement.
{"formula": "RbAgB2Cl8", "space_group": "R-3", "property": "relaxed structure and formation energy", "method": {"name": "r²SCAN+rVV10", "program": "dft"}, "notes": ["The hull is built from a list of measured and predicted phases of these elements, in the same method. Most of those were relaxed by a learned potential and then loosely by DFT, which in a few left the potential's cell as it was.", "In our tests the cohesive energies of 22 transition metals missed by 0.4 eV per atom on average, and a compound carries its elements' errors in proportion.", "A label such as Cl1 counts that element's sites, in the structure's order.", "The formation energy is relative to bcc Rb, fcc Ag, α-rhombohedral B and Cl₂ molecules.", "Our list of phases has no other structure of this formula, so none was compared.", "r²SCAN+rVV10 puts Cu's and Ag's filled d levels too high, so such a compound's gap is typically 1 to 2 eV too narrow, and can close."], "values": {"formation_energy_eV_per_atom": -1.306, "energy_above_hull_meV_per_atom": 8, "cohesive_energy_eV_per_atom": 3.56, "band_gap_eV": 4.66, "gap_is_direct": false, "least_direct_gap_eV": 4.79, "density_g_per_cm3": 3.01, "volume_Å3_per_atom": 22.89, "magnetic_order": "none", "dimensions_of_bonding": 3, "is_polar": false, "nearest_neighbours_Å": {"B–Cl": 1.85, "Ag–Cl": 2.76, "Rb–Cl": 3.44}, "neighbours": {"Rb": "12 Cl (6 at 3.44 and 6 at 3.49 Å) [RbCl₁₂ cuboctahedron]", "Ag": "6 Cl at 2.76 Å [AgCl₆ octahedron]", "B": "4 Cl (1 at 1.85 and 3 at 1.86 Å)", "Cl1": "1 B at 1.85 Å and 3 Rb at 3.49 Å", "Cl2": "1 B at 1.86 Å, 1 Ag at 2.76 Å (B–Cl–Ag 125°) and 1 Rb at 3.44 Å"}, "lowest_mixture_of_other_formulas": [{"formula": "RbBCl4", "space_group": "Pnma", "share_of_atoms": 0.5, "formation_energy_eV_per_atom": -1.622, "structure_is_from": "OQMD"}, {"formula": "BCl3", "space_group": "P6_3/m", "share_of_atoms": 0.333, "formation_energy_eV_per_atom": -1.172, "structure_is_from": "the Materials Project"}, {"formula": "AgCl", "space_group": "Fm-3m", "share_of_atoms": 0.167, "formation_energy_eV_per_atom": -0.673, "structure_is_from": "the Materials Project"}], "energy_above_that_mixture_meV_per_atom": 8}, "structure": {"cell": {"a": 6.014, "c": 26.305}, "sites": [["Rb", "3a", 0, 0, 0], ["Ag", "3b", 0, 0, 0.5], ["B", "6c", 0, 0, 0.2515], ["Cl", "6c", 0, 0, 0.3219], ["Cl", "18f", 0.0209, 0.303, 0.7716]], "relaxed_in": "r²SCAN+rVV10", "before_relaxation": {"source": "a calculated one from the Alexandria database", "space_group": "R-3", "cell": {"a": 6.177, "c": 28.193}, "sites": [["Rb", "3a", 0, 0, 0], ["Ag", "3b", 0, 0, 0.5], ["B", "6c", 0, 0, 0.248], ["Cl", "6c", 0, 0, 0.3141], ["Cl", "18f", 0.0132, 0.2929, 0.7732]]}}, "notes_on_the_results": {"notes": ["DFT reaches this structure both by itself and after a learned potential has taken the relaxation's first steps. No distortion of lower symmetry was looked for, except any that an order of spins or orbitals brings, so the crystal may be unstable against one.", "Through its 6 Cl, Ag shares corners with 6 B. Through its 4 Cl, B shares corners with 3 Ag. That count leaves out Rb.", "No moments survive from a start with parallel spins.", "The band gap is indirect, from the zone-boundary point k = (0.5, 0, 0.5) to Γ. The least direct gap lies at the zone-boundary point k = (0, 0.5, 1). Here k is in the reciprocal axes of the conventional cell."], "on_the_method": {"known_error": "On compounds with a large volume per atom in our tests, it missed measured formation enthalpies by 0.06 eV per atom and volumes by 1.7% on average. Its competing phases and elements may have used any of our builds. Put on one zero, their energies agreed within 0.13 meV per atom in nine of ten, but about one magnetic run in fifty ended in another state."}}, "run_times": {"relaxation_and_ground_state": ["The learned potential PET-MAD, first guess at the structure, which DFT may not use (12 atoms): 14 s on 4 vCPUs (AMD EPYC).", "r²SCAN+rVV10 single point, 2 runs (12 atoms, 32 k-points, spin-polarised): 10 to 12 s each on 4 vCPUs (Intel Xeon).", "r²SCAN+rVV10 single point (12 atoms, 196 k-points): 9 s on 16 vCPUs (Intel Xeon).", "r²SCAN+rVV10 relaxation, 3 runs (12 atoms): from 7 s (25 k-points, 2 steps) to 23 s (32 k-points, 7 steps) on 4 vCPUs (Intel Xeon), summing to 44 s.", "r²SCAN+rVV10 single point with band energies, 2 runs (12 atoms, 32 k-points): 3 s (bands at 51 k-points) and 3 s (bands at 47 k-points) on 16 vCPUs (AMD EPYC).", "r²SCAN+rVV10 single point with band energies (12 atoms, 32 k-points, bands at 15 k-points): 13 s on 4 vCPUs (Intel Xeon).", "Together these used 10 vCPU-minutes."]}}